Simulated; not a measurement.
{"formula": "Pt5Sb2", "space_group": "Cmcm", "property": "Mössbauer parameters", "of": {"nucleus": "121Sb"}, "method": {"name": "r²SCAN", "program": "dft", "known_error": "In our tests its isomer shifts missed 16 measured ones by 0.5 mm/s on average, and its quadrupole couplings missed 83 measured ones of various elements, three of them Sb's, by 10% in the median."}, "notes": ["The parameters are for atoms at rest. Velocities are for the γ ray of 37.13 keV. The coupling is eQVzz, for the ground level's tabulated quadrupole moment Q of −543 mb (Stone, IAEA, INDC(NDS)-0833, 2021).", "The isomer shift is against InSb, from the density at the nucleus by a straight line that is fitted to the measured shifts of 16 sites. In our tests that line put InSb itself at +0.47 mm/s, and not at zero. How well it ranks similar crystals hasn't been tested.", "Spin–orbit coupling is left out, which can move the gradients at and beside Pt and Sb. In our tests it moved some heavy elements' by next to nothing, and Bi's in Bi₂Se₃ by over half."], "values": {"sites": {"Sb": {"isomer_shift_mm_per_s": 0.8, "quadrupole_coupling_mm_per_s": -3.18, "Vzz_1e21_V_per_m2": 7.26, "asymmetry": 0.41, "Vzz_axis": "at 51° to its shortest bond (to Pt)"}}}, "structure": {"cell": {"a": 10.859, "b": 6.219, "c": 7.501}, "sites": [["Pt", "4c", 0, 0.1133, 0.25], ["Pt", "16h", 0.1274, 0.2097, 0.5657], ["Sb", "8g", 0.1663, 0.4205, 0.25]], "relaxed_in": "r²SCAN", "starting_structure": "a guess, made by putting other elements into another crystal's structure, and relaxing or resizing it with learned potentials"}, "ground_state": {"method": "r²SCAN", "program": "dft", "energy_above_hull_meV_per_atom": 0, "magnetic_order": "none"}, "notes_on_the_results": {"notes": ["By Löwdin's projections, Sb's valence shell holds 1.66 s and 3.19 p electrons, of which the p orbital along the axis of Vzz holds 1.02 electrons, and the two across it 1.09 each on average. These counts move charge from anions to cations, so they compare only between sites with like neighbours, and to about 0.03 electron. In our tests an imbalance of under 0.2 electron followed the gradient poorly. In a few test crystals an s electron was worth about −19 mm/s of shift, and a p electron +1."]}, "run_times": {"this_property": ["r²SCAN single point with electric field gradients, 2 runs (14 atoms): 14 s (384 k-points) and 21 s (720 k-points) on 16 vCPUs (AMD EPYC).", "r²SCAN single point (14 atoms, 384 k-points): 22 s on 16 vCPUs (AMD EPYC).", "Together these used 15 vCPU-minutes."]}}